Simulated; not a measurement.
{"formula": "NpSnBr6", "space_group": "P-31c", "property": "relaxed structure and formation energy", "method": {"name": "r²SCAN+U (U = 1 eV on Np)", "program": "dft", "known_error": "On 18 oxides and halides of Np and Pu in our tests, each left out of the fit of its elements' energies, it missed measured formation enthalpies by 0.04 eV per atom on average, but, partly against estimated enthalpies, it put some halides 0.05 to 0.27 too low."}, "notes": ["A learned potential took the relaxation's first steps, and DFT finished it. No distortion of lower symmetry was looked for, except any that an order of spins or orbitals brings, so the crystal may be unstable against one.", "The values with spin–orbit coupling rest on a further run, with no atom moved and the spins started along c. All the others leave it out.", "The hull is built from a list of measured and predicted phases of these elements, in the same method. Most of those were relaxed by a learned potential and then loosely by DFT, which in a few left the potential's cell as it was.", "The energies of the metals with a U, and of O₂, F₂ and Cl₂, each have a shift that is fitted to measured formation enthalpies.", "In our tests on halides, partly against estimated enthalpies, the method favoured trivalent Np too much, by up to 0.25 eV per atom, which bears on the energy above the hull.", "Our list of phases has no other structure of this formula, so none was compared.", "The moments on neptunium are the spins alone, without the orbital moment, which opposes the spin and is usually as large or larger. The real moments on neptunium, and their order, may be quite different, or they may vanish.", "Neptunium has no stable isotope, so this crystal is radioactive.", "The formation energy isn't corrected for spin–orbit coupling.", "In our tests on NpO₂ and PuO₂, the gap in r²SCAN+U was 0.9 to 1.4 eV too narrow (against the measured gaps in McCleskey et al., J. Appl. Phys. 113, 013515, 2013).", "r²SCAN+U can choose the wrong magnetic order, or give one to a crystal that really has none."], "caution": "Some of these results are doubtful; see the notes after them.", "structure": {"cell": {"a": 7.048, "c": 13.082}, "sites": [["Np", "2c", "1/3", "2/3", 0.25], ["Sn", "2b", 0, 0, 0], ["Br", "12i", 0.004, 0.3496, 0.1285]], "relaxed_in": "r²SCAN+U (U = 1 eV on Np)", "before_relaxation": {"source": "a calculated one, made by putting other elements into a structure from the Materials Project or the Crystallography Open Database and relaxing it with the learned potential PET-OMat", "space_group": "P-31c", "cell": {"a": 7.196, "c": 13.123}, "sites": [["Np", "2c", "1/3", "2/3", 0.25], ["Sn", "2b", 0, 0, 0], ["Br", "12i", 0.0138, 0.3528, 0.1286]]}}, "values": {"formation_energy_eV_per_atom": -1.309, "energy_above_hull_meV_per_atom": 76, "band_gap_eV": 1.0, "gap_is_direct": false, "least_direct_gap_eV": 1.28, "density_g_per_cm3": 4.93, "volume_Å3_per_atom": 35.18, "magnetic_order": "ferromagnetic", "kind_of_order_is_decided_in_this_method": false, "net_moment_μB_per_formula_unit": 3.0, "band_gap_with_spin_orbit_eV": 0.99, "dimensions_of_bonding": 3, "is_polar": false, "nearest_neighbours_Å": {"Np–Br": 2.78, "Sn–Br": 2.97}, "neighbours": {"Np": "6 Br at 2.78 Å [NpBr₆ octahedron]", "Sn": "6 Br at 2.97 Å [SnBr₆ octahedron]", "Br": "1 Np at 2.78 Å and 1 Sn at 2.97 Å"}, "lowest_mixture_of_other_formulas": [{"formula": "NpBr3", "space_group": "P6_3/m", "share_of_atoms": 0.5, "formation_energy_eV_per_atom": -1.975, "structure_is_from": "the Materials Project"}, {"formula": "SnBr4", "space_group": "P2_1/c", "share_of_atoms": 0.312, "formation_energy_eV_per_atom": -0.773, "structure_is_from": "the Materials Project"}, {"formula": "SnBr2", "space_group": "Pnma", "share_of_atoms": 0.188, "formation_energy_eV_per_atom": -0.831, "structure_is_from": "the Materials Project"}], "energy_above_that_mixture_meV_per_atom": 76}, "notes_on_the_results": {"notes": ["Through its 6 Br, Np shares corners with 6 Sn. Through its 6 Br, Sn shares corners with 6 Np.", "The formation energy is relative to Np's fitted energy, grey Sn and solid Br₂.", "The magnetic order is undecided, since the lowest states are too close to rank with confidence. The spins lie 7.0 Å or more apart and hardly couple, so they would be paramagnetic at all but the lowest temperatures.", "The gap depends on the order: in r²SCAN+U and on the same k-points, another state, with opposed spins and no net moment, has a gap that is 0.13 eV wider.", "Occupations of the f shells' natural orbitals, out of 1 for each spin, with U = 1 eV on Np: Np, majority 1.00 × 3, 0.18, 0.17 × 2, 0.00 and minority 0.09 × 3, 0.03 × 2, 0.02, 0.00. These 5f orbitals are found without spin–orbit coupling, which would mix them, so the real states are combinations of them.", "The electrons with a U may settle in several states, and this is the lowest that a search found in this cell.", "The band gap runs from the top of the valence bands at Γ in the minority spin to the bottom of the conduction bands at M in the other. The least direct gap within one spin lies at a point near k = (0.34, 0.31, 0.38). Here k is in the reciprocal axes of the conventional cell."]}, "run_times": {"relaxation_and_ground_state": ["The learned potential PET-OMat, first guess at the structure, which DFT may not use (16 atoms): 9 s on 4 vCPUs (AMD EPYC).", "r²SCAN+U single point, 10 runs (16 atoms, spin-polarised): from 28 s (12 k-points, light settings) to 19 min (32 k-points) on 4 vCPUs (Intel Xeon), summing to 39 min.", "r²SCAN+U single point, 4 runs (32 atoms, spin-polarised, light settings): from 21 s (6 k-points) to 42 s (16 k-points) on 16 vCPUs (Intel Xeon), summing to 2.0 min.", "r²SCAN+U search for the lowest filling of the orbitals, 2 runs (16 atoms, 2×2×2 k-mesh, spin-polarised, light settings): 47 s to 14 min each on 4 vCPUs (Intel Xeon).", "r²SCAN+U relaxation, 4 runs (spin-polarised): from 56 s (16 atoms, 108 k-points, 2 steps) to 3.3 min (32 atoms, 54 k-points, 2 steps) on 16 vCPUs (Intel Xeon), summing to 7.9 min.", "r²SCAN+U single point with band energies, 5 runs (16 atoms, spin-polarised): from 31 s (12 k-points, bands at 12 k-points) to 52 s (108 k-points, bands at 21 k-points) on 16 vCPUs (Intel Xeon), summing to 3.7 min.", "r²SCAN+U+SOC single point with band energies (16 atoms, 12 k-points, bands at 12 k-points): 2.5 min on 16 vCPUs (Intel Xeon).", "Together these used 7.9 vCPU-hours."]}}